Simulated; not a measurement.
{"formula": "C18H6Mg3O12", "space_group": "R-3", "property": "relaxed structure and formation energy", "method": {"name": "r²SCAN+rVV10", "program": "dft", "known_error": "On molecular and organic crystals with hydrogen in our tests, none with a Hubbard U, it put 14 formation energies 0.1 eV per atom below their measured enthalpies, and made volumes 5% too small, on average. Its competing phases and elements may have used any of our builds. Put on one zero, their energies agreed within 0.13 meV per atom in nine of ten, but about one magnetic run in fifty ended in another state."}, "notes": ["The hull is built from a list of measured and predicted phases of these elements, in the same method. Most of those were relaxed by a learned potential and then loosely by DFT, which in a few left the potential's cell as it was.", "An organic compound can lie far above the hull and still keep, since its bonds change only over high barriers.", "The groups are judged by their atoms' distances, and leave out bonds to metals.", "A label such as Mg1 counts that element's sites, in the structure's order.", "The formation energy is relative to hcp Mg, H₂ molecules, graphite and O₂ molecules.", "Our list of phases has no other structure of this formula, so none was compared.", "The gap in r²SCAN+rVV10 is typically 20 to 30% too narrow, by our tests."], "values": {"formation_energy_eV_per_atom": -0.942, "energy_above_hull_meV_per_atom": 174, "cohesive_energy_eV_per_atom": 5.88, "band_gap_eV": 3.52, "gap_is_direct": false, "least_direct_gap_eV": 3.55, "density_g_per_cm3": 2.18, "volume_Å3_per_atom": 9.51, "magnetic_order": "none", "covalent_groups_of_non_metals_per_formula_unit": {"C9H3O6": 2}, "dimensions_of_bonding": 3, "is_polar": false, "nearest_neighbours_Å": {"H–C": 1.09, "C–O": 1.24, "C–C": 1.39, "Mg–O": 1.98}, "neighbours": {"Mg1 and Mg2": "6 O at 1.98 to 2.15 Å [MgO₆ octahedron, angles 76 to 100°]", "H": "1 C at 1.09 Å", "C1": "1 H at 1.09 Å and 2 C at 1.39 and 1.40 Å (C–C–C 120°)", "C2": "3 C (1 at 1.39, 1 at 1.40 and 1 at 1.49 Å)", "C3": "2 O at 1.24 and 1.28 Å (123° apart) and 1 C at 1.49 Å", "O1": "1 C at 1.24 Å and 1 Mg at 1.98 Å", "O2": "1 C at 1.28 Å and 2 Mg at 2.05 and 2.15 Å"}, "shortest_distances_of_other_pairs_Å": {"Mg–Mg": 2.89}, "lowest_mixture_of_other_formulas": [{"formula": "MgCO3", "space_group": "R-3c", "share_of_atoms": 0.385, "formation_energy_eV_per_atom": -2.26, "structure_is_from": "the Materials Project"}, {"formula": "C", "share_of_atoms": 0.385}, {"formula": "H2O", "space_group": "R-3", "share_of_atoms": 0.231, "formation_energy_eV_per_atom": -1.067, "structure_is_from": "the Materials Project"}], "energy_above_that_mixture_meV_per_atom": 174}, "structure": {"cell": {"a": 8.488, "c": 17.841}, "sites": [["Mg", "3a", 0, 0, 0], ["Mg", "6c", 0, 0, 0.1619], ["H", "18f", 0.0038, 0.2934, 0.41], ["C", "18f", 0.0017, 0.1649, 0.4059], ["C", "18f", 0.0022, 0.1653, 0.5938], ["C", "18f", 0.0021, 0.3294, 0.9123], ["O", "18f", 0.0024, 0.2, 0.2197], ["O", "18f", 0.0034, 0.1815, 0.9233]], "relaxed_in": "r²SCAN+rVV10", "before_relaxation": {"source": "a measured one from the Crystallography Open Database", "space_group": "P-1", "cell": {"a": 7.792, "b": 7.793, "c": 7.793, "alpha": 66.14, "beta": 66.15, "gamma": 66.15}, "sites": [["Mg", "1a", 0, 0, 0], ["Mg", "2i", 0.1617, 0.1617, 0.1626], ["H", "2i", 0.134, 0.699, 0.36], ["H", "2i", 0.339, 0.596, 0.876], ["H", "2i", 0.414, 0.125, 0.663], ["C", "2i", 0.0839, 0.4176, 0.7618], ["C", "2i", 0.2386, 0.9164, 0.5825], ["C", "2i", 0.243, 0.5717, 0.4077], ["C", "2i", 0.2443, 0.4068, 0.5725], ["C", "2i", 0.4059, 0.5733, 0.2453], ["C", "2i", 0.4078, 0.2442, 0.571], ["C", "2i", 0.4172, 0.7614, 0.083], ["C", "2i", 0.4284, 0.5923, 0.7557], ["C", "2i", 0.4283, 0.7545, 0.5949], ["O", "2i", 0.0217, 0.4157, 0.2224], ["O", "2i", 0.0725, 0.2596, 0.8963], ["O", "2i", 0.103, 0.9272, 0.7408], ["O", "2i", 0.2221, 0.0213, 0.4157], ["O", "2i", 0.2595, 0.8969, 0.0737], ["O", "2i", 0.4147, 0.2235, 0.0212]]}}, "measured": ["The calculation began from the structure of COD 4508105 (Mazaj et al., Crystal Growth & Design, 2013, doi:10.1021/cg400929z)."], "notes_on_the_results": {"notes": ["DFT reaches this structure both by itself and after a learned potential has taken the relaxation's first steps. No distortion of lower symmetry was looked for, except any that an order of spins or orbitals brings, so the crystal may be unstable against one.", "The crystal's relaxation began in space group P-1 with 39 atoms in the primitive cell, and ended within 0.03 Å of the higher symmetry of space group R-3.", "Through its 6 O, Mg1 shares faces with 2 Mg. Through its 6 O, Mg2 shares a face with 1 Mg. That count leaves out C.", "No moments survive from a start with parallel spins.", "The band gap is indirect, from the zone-boundary point k = (0, 0.5, 1) to the zone-boundary point k = (0.5, 0, 0.5). The least direct gap lies at the zone-boundary point k = (0, 0.5, 1). Here k is in the reciprocal axes of the conventional cell."]}, "run_times": {"relaxation_and_ground_state": ["The learned potential PET-MAD, first guess at the structure, which DFT may not use (39 atoms): 26 s on 4 vCPUs (AMD EPYC).", "r²SCAN+rVV10 single point, 2 runs (39 atoms, 3×3×3 k-mesh, spin-polarised): 12 to 13 s each on 16 vCPUs (AMD EPYC).", "r²SCAN+rVV10 relaxation, 3 runs (39 atoms): from 20 s (3×3×3 k-mesh, 7 steps) to 27 s (3×3×3 k-mesh, 9 steps) on 16 vCPUs (AMD EPYC), summing to 73 s.", "r²SCAN+rVV10 single point with band energies, 3 runs (39 atoms, 3×3×3 k-mesh): from 12 s (bands at 30 k-points) to 20 s (bands at 126 k-points) on 16 vCPUs (AMD EPYC), summing to 51 s.", "Together these used 41 vCPU-minutes."]}}